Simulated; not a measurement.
{"formula": "AgCuCdSiSe4", "space_group": "I-4", "property": "point defect", "of": {"defect": "Si vacancy"}, "method": {"name": "HSE06 supercell at one k-point, with the atoms held where r²SCAN left them after a search in PBEsol, and corrected for its size", "program": "VASP 6.6.1, with our DFT code for the band gap and the permittivities, and pydefect 0.10.1 for the correction"}, "notes": ["Charges from +2 to −4 were calculated, in a supercell of 48 atoms whose images lie 10.8 Å apart. There, at one mean-value k-point, away from Γ, VASP relaxed 41 defect structures with PBEsol, and then, with r²SCAN, the best at each charge that the defect held. A relaxation stops, often at its first step in the second functional, once it is predicted to gain under 4 meV more in the first or 8 meV in the second, and that gain is counted. One that runs out of steps may have up to 50 meV left. The size correction (after Kumagai and Oba) uses a static permittivity of 10.1 to 11.6 by axis.", "VASP then ran HSE06 on six of the defect's structures and on the perfect cell, with the atoms held. Those are the states that were stable in r²SCAN or might become so, and the hybrid hasn't tested any other charge. The valence-band top is the perfect cell's highest level, moved by r²SCAN's step from its k-point to the true top, and the gap of 1.4 eV is HSE06's by our DFT code.", "The remaining notes are on the crystal's structure and ground state.", "r²SCAN puts Cu's and Ag's filled d levels too high, so such a compound's gap is typically 0.6 to 1.1 eV too narrow, and can close."], "caution": "Some of these results are doubtful; see the notes after them.", "values": {"host_band_gap_eV": 1.37, "stable_charges": null, "transition_levels": [{"charges": "+2/+1", "above_valence_band_eV": 0.48, "below_conduction_band_eV": 0.89}, {"charges": "+1/-1", "above_valence_band_eV": null, "below_conduction_band_eV": null}, {"charges": "-1/-2", "above_valence_band_eV": null, "below_conduction_band_eV": null}]}, "structure": {"cell": {"a": 5.832, "c": 11.269}, "sites": [["Ag", "2a", 0, 0, 0], ["Cu", "2b", 0, 0, 0.5], ["Cd", "2c", 0, 0.5, 0.25], ["Si", "2d", 0, 0.5, 0.75], ["Se", "8g", 0.2054, 0.2622, 0.6265]], "relaxed_in": "r²SCAN", "starting_structure": "a calculated one from the Open Quantum Materials Database"}, "ground_state": {"method": "r²SCAN", "program": "our DFT code", "energy_above_hull_meV_per_atom": 12, "magnetic_order": "none"}, "notes_on_the_results": {"notes": ["As the Fermi level rises through the gap, the defect's charge seems to go from +2 to +1, then −1, then −2. (+2/+1) lies 0.48 eV above the valence-band top and 0.89 eV below the conduction-band bottom. (+1/−1) isn't settled: at a charge of 0, a further electron may well be held like the one before it, but this method can't show by how much. Whatever that state's energy, the charges +1 and −1 cross 0.87 eV above the valence-band top and 0.50 eV below the conduction-band bottom, so the donor level is at least that deep. The charge of −1 may not be stable at all, since the state at a charge of 0 may lie lower. (−1/−2) isn't settled, and came out 0.87 eV above the valence-band top and 0.50 eV below the conduction-band bottom.", "Counting from the valence-band top, the study from r²SCAN's energies, in the same gap, has (+2/−1) at 0.44 eV; (−1/−2) at 1.09 eV.", "At a charge of −2, with two unpaired electrons and 58% of the atoms' spin on three Se and two Cu, its 4 nearest Se (at first 2.30 Å away) move about 0.1 Å inwards. At a charge of −1, with one unpaired electron and 68% of the atoms' spin on four Se and two Cu, its 4 nearest Se (at first 2.30 Å away) move about 0.1 Å inwards. At a charge of +1, with one unpaired electron and 75% of the atoms' spin on four Se, one Se atom nearby moves 2.4 Å, into the empty site, and then has 3 Se at 2.50 to 2.56 Å. At a charge of +2, one Se atom nearby moves 2.2 Å, into the empty site, and then has 3 Se at 2.44 Å.", "At a charge of 0 at least one starting structure didn't settle, or rearranged the whole cell, and is left out. At a charge of −2 or above, the vacancy's holes can bond the anions around it in many ways. So further starting structures brought those anions together, or moved one towards the empty site. The most promising new structures, if any, were also relaxed in r²SCAN, and count where it finds them clearly lower. A still lower one isn't ruled out.", "These further numbers aren't settled. By HSE06's own states, at +2, +1, 0, −1, −2 and −3, (+1/0) lies 0.00 eV inside the conduction band.", "Each charge's spin was chosen at a k-point that splits degenerate levels, and in PBEsol unless another came close there, so a higher one may be the true one. At a charge of +1 and +2 it has in effect become Se on Si's site beside a vacancy of Se. No barrier to that change was calculated, so a plain vacancy may persist, with other levels. Only the nearest neighbours are listed, so longer bonds may be left out.", "In r²SCAN another spin lay about as low at a charge of −2. The hybrid wasn't run with that spin, so such a charge may be more stable than it seems here."], "on_the_method": {"known_error": "This sort of defect wasn't checked systematically, but donors' levels deeper than 0.1 eV were 0.3 eV from measured ones on average, and anion vacancies' 0.5 eV."}}, "run_times": {"this_property": ["Our DFT code, r²SCAN single point (8 atoms, 4×4×4 k-mesh): 8 s on 4 vCPUs (AMD EPYC).", "Our DFT code, HSE06 single point with band energies (8 atoms, 75 k-points, bands at 1 k-point): 58 s on 16 vCPUs (AMD EPYC).", "Our DFT code, r²SCAN single point with band energies (8 atoms, 5×5×5 k-mesh, bands at 4 k-points): 15 s on 4 vCPUs (AMD EPYC).", "Our DFT code, r²SCAN DFPT Γ-point phonons, permittivity and Born charges with their ground state (8 atoms, 200 k-points, further k-points of its own for the field's response): 75 s on 16 vCPUs (AMD EPYC).", "pydefect, finite-size charge corrections, 46 runs: 2 to 3 s each on 4 vCPUs, summing to 1.9 min.", "Its runs, timed or not, include those on the perfect crystal, and the semilocal search for the defect's structures."]}}